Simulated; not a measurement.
{"formula": "Ti3V2O9", "space_group": "C2/c", "property": "magnetic ground state among collinear orders", "method": {"name": "r²SCAN+U (U = 1.4 eV on Ti and 1 eV on V)", "program": "dft", "known_error": "On oxides and halides with a U in our tests, it told rightly whether a magnet has a net moment or is an antiferromagnet in 158 of 184, missed measured ordered moments by 0.3 μB on average, and gave an order to 10 of 11 that really have none. Its competing phases and elements may have used one too. Put on one zero, their energies agreed within 0.13 meV per atom in nine of ten, but about one magnetic run in fifty ended in another state."}, "notes": ["The moments are spins alone, and a site's is that within a sphere whose radius is about 0.4 of its atom's shortest bond.", "In our tests on oxides, the gap in r²SCAN with a U missed measured ones by 0.5 eV on average, and was about as often too wide as too narrow."], "caution": "Some of these results are doubtful; see the notes after them.", "values": {"magnetic_order": "antiferromagnetic", "kind_of_order_is_decided_in_this_method": true, "net_moment_μB_per_formula_unit": 0.0, "site_moments_μB": {"V": [1.42, -1.42]}, "list_of_orders": [{"order": "the ground state's order (spins opposed in all of the V–V pairs at 2.81 Å, none at 5.03 Å and all at 6.25 Å)", "energy_meV_per_magnetic_atom": -5.7}, {"order": "spins opposed in all of the V–V pairs at 2.81 Å, none at 5.03 Å and none at 6.25 Å", "energy_meV_per_magnetic_atom": -4.2}, {"order": "spins opposed in all of the V–V pairs at 2.81 Å, all at 5.03 Å and half at 6.25 Å", "energy_meV_per_magnetic_atom": -2.4}, {"order": "spins opposed in none of the V–V pairs at 2.81 Å, all at 5.03 Å and half at 6.25 Å", "energy_meV_per_magnetic_atom": -1.7}, {"order": "parallel spins", "energy_meV_per_magnetic_atom": 0}]}, "structure": {"cell": {"a": 16.96, "b": 5.032, "c": 7.075, "beta": 105.66}, "sites": [["Ti", "4a", 0, 0, 0], ["Ti", "8f", 0.2156, 0.0027, 0.076], ["V", "8f", 0.0749, 0.5004, 0.3953], ["O", "4e", 0, 0.8206, 0.25], ["O", "8f", 0.0442, 0.3402, 0.1261], ["O", "8f", 0.1082, 0.1436, 0.521], ["O", "8f", 0.1767, 0.33, 0.9332], ["O", "8f", 0.2263, 0.1734, 0.3209]], "relaxed_in": "r²SCAN+U (U = 1.4 eV on Ti and 1 eV on V)", "starting_structure": "a calculated one from the Open Quantum Materials Database"}, "ground_state": {"method": "r²SCAN+U", "program": "dft", "energy_above_hull_meV_per_atom": 14}, "notes_on_the_results": {"notes": ["By their coarse meshes of k-points, the list's energies can be several meV off.", "Spins are opposed in all of the V–V pairs at 2.80 Å and in all at 3.27 Å. The spins form alternating (100) layers, 2.5 to 5.7 Å apart.", "This is the lowest state found from 14 collinear starts. The list's distances and energies, per V, are from rougher runs with fewer k-points, on the structure relaxed from parallel spins. With the two compared states relaxed and with the full k-points, this state lies 6.3 meV per V below parallel spins. The list leaves out further states, from −1.7 up.", "The electrons with a U may settle in several states, and this is the lowest that a search found in this cell."]}}